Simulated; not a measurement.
{"formula": "Ba2AuSb3", "space_group": "Fmmm", "property": "plasma frequency and Fermi velocity", "method": {"name": "r²SCAN+rVV10", "program": "The DFT code and BoltzTraP2 26.3.1", "known_error": "In our tests on 28 metals, its plasma frequencies missed the measured ones by 13% in the median and were mostly too high, most of all in the magnets Fe and FeSn, at 1.7 and 2.6 times the measured."}, "notes": ["BoltzTraP2 interpolated the bands from 251 irreducible k-points. The sums over the Fermi surface are at 300 K, without spin–orbit coupling. The plasma frequency is Drude's, unscreened. All electrons are taken to have one mean free path λ, which isn't calculated. Correlations that make electrons heavier are left out."], "values": {"plasma_frequency_eV": 2.37, "rms_fermi_velocity_1e5_m_per_s": 4.82, "resistivity_times_mean_free_path_1e-16_ohm_m2": 45.7, "lowest_plasma_frequency_eV": 1.35, "highest_plasma_frequency_eV": 3.04, "resistivity_times_mean_free_path_along_best_axis_1e-16_ohm_m2": 31.7, "resistivity_times_mean_free_path_along_worst_axis_1e-16_ohm_m2": 107}, "structure": {"cell": {"a": 9.617, "b": 10.39, "c": 16.215}, "sites": [["Ba", "8f", 0.25, 0.25, 0.25], ["Ba", "8g", 0.2418, 0, 0], ["Au", "8i", 0, 0, 0.3253], ["Sb", "8i", 0, 0, 0.1614], ["Sb", "16m", 0, 0.2204, 0.4114]], "relaxed_in": "r²SCAN+rVV10", "starting_structure": "a calculated one from the Alexandria database"}, "ground_state": {"method": "r²SCAN+rVV10", "program": "dft", "energy_above_hull_meV_per_atom": 87, "magnetic_order": "none"}, "notes_on_the_results": {"notes": ["The plasma frequency is 3.04 eV along b, 2.41 along c and 1.35 along a, with a root mean square of 2.37. On their own k-mesh, these sums have 0.31 states per eV and atom at the Fermi level.", "The resistivity times λ is 31.7 × 10⁻¹⁶ Ω m² along b, 40.5 along c and 107 along a, with a harmonic mean of 45.7."]}, "run_times": {"this_property": ["r²SCAN+rVV10 single point with band energies, 5 runs (12 atoms, 128 k-points): from 9 s (bands at 42 k-points) to 43 s (bands at 320 k-points) on 16 vCPUs, summing to 2.2 min.", "BoltzTraP2, band interpolation and Boltzmann transport, 3 runs (12 atoms, 4 bands): from 2 s (42 irreducible k-points) to 3 s (251 irreducible k-points) on 4 vCPUs (AMD EPYC), summing to 8 s.", "Together these used 35 vCPU-minutes."]}}